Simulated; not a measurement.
{"material": "amorphous Ta₀.₇Pr₀.₃O₂.₂ on GaN", "family": "amorphous insulators on GaN and silicon carbide", "design": {"channel": "GaN", "host": "Ta", "guest": "Pr", "share": 0.3, "nitrogen": 0}, "what": "one cell of amorphous Ta₀.₇Pr₀.₃O₂.₂", "formula": "Pr9Ta21O66", "method": "Quenched from the melt with the learned potential PET-MAD, which also gave the vibrations, and relaxed with its cell in r²SCAN (our DFT code). The gap with vibrations is from one snapshot, so its difference from the gap at rest is noisy. A gap is at Γ. It passes over one filled level for every 20 anions, and up to as many empty ones that are spread over fewer than ten atoms. The optical permittivity is from r²SCAN in VASP.", "check_against_measurements": {"summary": "Barriers for holes were compared with 18 photoemission values from three groups, mostly of simple oxides on GaN. A change of insulator within one group's values was 0.63 eV off, against 1.03 eV for predicting no change, but among the metal oxides alone it was hardly better than predicting no change. Barriers for electrons failed the same check (1.6 eV off, no better than no change), and oxynitrides, the interface's own dipole and the other properties are unchecked.", "properties": {"barrier for holes": {"bar": "missed, with an error in a change of 0.63 eV, where 0.5 was allowed and predicting no change gives 1.03", "least_change_taken_as_resolved": "0.65 eV"}}, "failed": {"barrier for electrons": "an error in a change of 1.63 eV, against a bar of 0.50 and 1.60 for predicting no change"}}, "known_limit": "Against 12 measured cases on GaN and SiC, ten of this method's conduction edges were within about 0.8 eV, as often high as low. MgO's was about 3 eV too low, and that of an oxide of Al and Ti 1.5 eV too high. So a change in the barrier for electrons between insulators was no better than predicting none. Where our DFT code holds a lanthanide's 4f shell in the core, it uses pslibrary's PAW files with an added f projector. That projector was set by agreement with VASP, so a repeat in VASP isn't wholly independent.", "caveats": ["The learned potential treated Pr as La. DFT has Pr with its 4f shell in the core, so the edges leave out any 4f levels.", "By our own rule, a cell is partly crystallised if its cations' strongest Bragg peak is over half a perfect crystal's. Glassy ones have 0.15 to 0.4 of it, and some lie between.", "The hybrid's gaps of these glasses can miss those of real films by about 2 eV either way. Silica's is 9.9 eV against a measured 8.9 (Afanas'ev and Stesmans, 2000), and MgO's barriers on GaN are 2.3 eV for holes and 0.1 for electrons, against a measured 1.2 and 2.8 (Supardan and colleagues, 2019)."], "quench_ps": 13.8, "partly_crystallised": false, "density_g_cm3": 6.879, "optical_permittivity_zz": 3.73, "gap_ev": {"r2scan": 4.286, "hse06": 5.309, "dielectric_dependent_pbe0": 6.244, "dielectric_dependent_pbe0_with_vibrations": 5.697}, "cations": {"Pr": {"anions_around": 7.111, "median_bond_angstrom": 2.465}, "Ta": {"anions_around": 5.476, "median_bond_angstrom": 1.957}}, "largest_force_left_ev_angstrom": 0.04, "structure_from_learned_potential": {"lattice_angstrom": [[11.498, 0.0, 0.0], [0.0, 11.498, 0.0], [0.0, 0.0, 11.498]], "sites_fractional": [["Ta", 0.8612, 0.9651, 0.9352], ["Pr", 0.5009, 0.0984, 0.9955], ["O", 0.5628, 0.3496, 0.3816], ["Pr", 0.7038, 0.7427, 0.0403], ["O", 0.8342, 0.6597, 0.2133], ["O", 0.1219, 0.1462, 0.3583], ["O", 0.6729, 0.0628, 0.3915], ["Ta", 0.5757, 0.4858, 0.7096], ["O", 0.7499, 0.2931, 0.826], ["O", 0.049, 0.552, 0.1426], ["O", 0.6726, 0.6942, 0.426], ["O", 0.3058, 0.1831, 0.9497], ["Ta", 0.7, 0.3742, 0.97], ["O", 0.921, 0.7159, 0.4507], ["O", 0.6903, 0.0437, 0.9019], ["O", 0.4372, 0.4469, 0.1188], ["O", 0.8469, 0.3731, 0.0444], ["O", 0.0386, 0.7108, 0.9695], ["O", 0.042, 0.2862, 0.1444], ["O", 0.3115, 0.723, 0.5592], ["Pr", 0.4685, 0.0508, 0.3353], ["O", 0.6511, 0.799, 0.2347], ["Ta", 0.3262, 0.6189, 0.687], ["O", 0.5365, 0.1485, 0.7731], ["Ta", 0.979, 0.3816, 0.5674], ["O", 0.0323, 0.3825, 0.9007], ["Ta", 0.2014, 0.0628, 0.9706], ["O", 0.7573, 0.8615, 0.5699], ["O", 0.8075, 0.8249, 0.8727], ["O", 0.7037, 0.1006, 0.6164], ["Pr", 0.0649, 0.0662, 0.6882], ["Ta", 0.4143, 0.1583, 0.661], ["Ta", 0.5375, 0.7396, 0.3384], ["Ta", 0.7805, 0.0015, 0.5025], ["O", 0.4083, 0.9986, 0.6], ["O", 0.575, 0.0634, 0.1727], ["O", 0.4787, 0.8467, 0.4454], ["Ta", 0.7256, 0.345, 0.4352], ["O", 0.9552, 0.5199, 0.6426], ["O", 0.0266, 0.4083, 0.418], ["O", 0.1377, 0.0838, 0.1224], ["Ta", 0.3417, 0.4929, 0.2448], ["Ta", 0.8076, 0.7503, 0.3436], ["Ta", 0.3162, 0.8858, 0.5233], ["O", 0.8074, 0.9196, 0.0822], ["O", 0.211, 0.9542, 0.8402], ["O", 0.7938, 0.2736, 0.3071], ["Ta", 0.3981, 0.8231, 0.0656], ["O", 0.2448, 0.7153, 0.7905], ["O", 0.7808, 0.486, 0.4062], ["O", 0.4605, 0.6683, 0.0243], ["O", 0.9393, 0.0393, 0.5207], ["O", 0.2808, 0.9351, 0.3755], ["Ta", 0.1212, 0.8068, 0.863], ["Ta", 0.1186, 0.6915, 0.1192], ["O", 0.0258, 0.9421, 0.9442], ["O", 0.8716, 0.0675, 0.7792], ["O", 0.6505, 0.5265, 0.0114], ["O", 0.4648, 0.5352, 0.586], ["O", 0.4294, 0.2028, 0.4962], ["O", 0.5342, 0.8776, 0.9966], ["Pr", 0.8657, 0.7021, 0.6551], ["O", 0.0726, 0.2762, 0.6503], ["Ta", 0.7202, 0.139, 0.7747], ["Ta", 0.4528, 0.3741, 0.5028], ["O", 0.3353, 0.9786, 0.0437], ["O", 0.3395, 0.1637, 0.2297], ["O", 0.0838, 0.1665, 0.8969], ["O", 0.3118, 0.4769, 0.9223], ["O", 0.7019, 0.5747, 0.7231], ["O", 0.2398, 0.7757, 0.0177], ["O", 0.4622, 0.595, 0.793], ["O", 0.2279, 0.5006, 0.6717], ["O", 0.6242, 0.2667, 0.0518], ["O", 0.4056, 0.3307, 0.6678], ["Ta", 0.1864, 0.2093, 0.2289], ["Pr", 0.0668, 0.9464, 0.3711], ["Pr", 0.7631, 0.0875, 0.2018], ["O", 0.068, 0.7993, 0.2239], ["O", 0.8756, 0.1336, 0.013], ["O", 0.3392, 0.4375, 0.4094], ["O", 0.2298, 0.3745, 0.2274], ["O", 0.2666, 0.1497, 0.7147], ["O", 0.6183, 0.3738, 0.5916], ["O", 0.5529, 0.4057, 0.8594], ["Ta", 0.457, 0.5157, 0.967], ["Pr", 0.2048, 0.3401, 0.8075], ["O", 0.0237, 0.8124, 0.7374], ["Pr", 0.9228, 0.4532, 0.2476], ["O", 0.4687, 0.5965, 0.3088], ["Ta", 0.9791, 0.2671, 0.9975], ["O", 0.8366, 0.2984, 0.5548], ["O", 0.26, 0.6218, 0.1966], ["O", 0.4269, 0.8246, 0.2226], ["O", 0.1648, 0.9284, 0.5668], ["O", 0.8444, 0.9186, 0.3427]]}, "structure_after_r2scan": {"lattice_angstrom": [[11.64, 0.03, -0.144], [0.03, 10.985, -0.198], [-0.144, -0.198, 11.567]], "sites_fractional": [["Ta", 0.8637, 0.9576, 0.9369], ["Pr", 0.5066, 0.1035, 0.9905], ["O", 0.5593, 0.3374, 0.3749], ["Pr", 0.6925, 0.7493, 0.0448], ["O", 0.8165, 0.6711, 0.215], ["O", 0.0924, 0.1313, 0.356], ["O", 0.6887, 0.1213, 0.3942], ["Ta", 0.5812, 0.4724, 0.7082], ["O", 0.7489, 0.2935, 0.8155], ["O", 0.042, 0.5634, 0.1648], ["O", 0.6725, 0.6777, 0.4119], ["O", 0.3197, 0.1929, 0.9238], ["Ta", 0.7152, 0.377, 0.9667], ["O", 0.923, 0.7133, 0.4344], ["O", 0.6912, 0.0382, 0.9083], ["O", 0.431, 0.4329, 0.1076], ["O", 0.8627, 0.3818, 0.0316], ["O", 0.0529, 0.6849, 0.9566], ["O", 0.0064, 0.297, 0.1892], ["O", 0.3234, 0.712, 0.5507], ["Pr", 0.4602, 0.0535, 0.3283], ["O", 0.6454, 0.8256, 0.249], ["Ta", 0.335, 0.6124, 0.6819], ["O", 0.5357, 0.145, 0.7803], ["Ta", 0.9548, 0.3705, 0.5571], ["O", 0.0746, 0.3887, 0.9575], ["Ta", 0.2136, 0.0796, 0.9601], ["O", 0.7586, 0.8629, 0.5208], ["O", 0.8025, 0.8097, 0.8779], ["O", 0.6916, 0.0705, 0.6232], ["Pr", 0.0632, 0.0577, 0.6993], ["Ta", 0.41, 0.1598, 0.6687], ["Ta", 0.5375, 0.7457, 0.3412], ["Ta", 0.793, 0.0249, 0.4966], ["O", 0.4061, 0.9863, 0.6297], ["O", 0.5689, 0.0773, 0.1748], ["O", 0.4843, 0.8593, 0.4494], ["Ta", 0.7195, 0.3085, 0.4278], ["O", 0.9536, 0.5137, 0.647], ["O", 0.0361, 0.3928, 0.4273], ["O", 0.134, 0.1477, 0.0982], ["Ta", 0.3442, 0.4907, 0.2357], ["Ta", 0.7981, 0.7706, 0.3474], ["Ta", 0.3189, 0.8829, 0.5294], ["O", 0.8082, 0.9223, 0.0841], ["O", 0.208, 0.9562, 0.8392], ["O", 0.7773, 0.3082, 0.2788], ["Ta", 0.3925, 0.8285, 0.0672], ["O", 0.2472, 0.715, 0.7786], ["O", 0.811, 0.4482, 0.4646], ["O", 0.4645, 0.6691, 0.0281], ["O", 0.9484, 0.0156, 0.5365], ["O", 0.2802, 0.9383, 0.3847], ["Ta", 0.1204, 0.7969, 0.8584], ["Ta", 0.1209, 0.6895, 0.1144], ["O", 0.0251, 0.9283, 0.9452], ["O", 0.8662, 0.0525, 0.7834], ["O", 0.6558, 0.5317, 0.013], ["O", 0.4769, 0.5327, 0.5814], ["O", 0.427, 0.1897, 0.5032], ["O", 0.5231, 0.8857, 0.9953], ["Pr", 0.859, 0.6957, 0.6433], ["O", 0.0419, 0.2707, 0.6572], ["Ta", 0.7146, 0.1274, 0.7765], ["Ta", 0.4568, 0.3683, 0.4971], ["O", 0.3311, 0.9973, 0.0557], ["O", 0.3129, 0.1716, 0.26], ["O", 0.0844, 0.1669, 0.8879], ["O", 0.3148, 0.4829, 0.9068], ["O", 0.7054, 0.5688, 0.718], ["O", 0.2414, 0.7815, 0.0095], ["O", 0.4706, 0.5923, 0.7899], ["O", 0.2381, 0.4894, 0.657], ["O", 0.6482, 0.2606, 0.0469], ["O", 0.4268, 0.337, 0.6713], ["Ta", 0.1634, 0.2252, 0.2511], ["Pr", 0.0686, 0.9294, 0.3852], ["Pr", 0.7589, 0.1057, 0.1889], ["O", 0.0774, 0.8173, 0.2075], ["O", 0.8861, 0.1345, 0.0149], ["O", 0.3465, 0.4311, 0.3995], ["O", 0.2128, 0.3918, 0.2306], ["O", 0.2568, 0.1648, 0.7005], ["O", 0.6249, 0.3582, 0.5828], ["O", 0.5581, 0.4, 0.8621], ["Ta", 0.458, 0.5103, 0.9606], ["Pr", 0.185, 0.3495, 0.8003], ["O", 0.0175, 0.8022, 0.7345], ["Pr", 0.914, 0.4747, 0.2772], ["O", 0.4642, 0.5984, 0.3039], ["Ta", 0.9986, 0.266, 0.0267], ["O", 0.8378, 0.2304, 0.5274], ["O", 0.267, 0.6264, 0.1817], ["O", 0.4254, 0.8343, 0.2242], ["O", 0.169, 0.9166, 0.5744], ["O", 0.8451, 0.9465, 0.3357]]}, "run_times": ["r²SCAN and HSE06 on the channel's crystal in our DFT code (4 atoms): 11 s on 16 vCPUs (Intel Xeon).", "melt, quench and vibrations of the glass with PET-MAD, 6 runs (96 atoms): 1,158 to 1,336 s each on 4 vCPUs (Intel Xeon).", "r²SCAN relaxation of the glass in our DFT code, 6 runs (96 atoms): 269 to 815 s each on 16 vCPUs (Intel Xeon).", "levels of the glass in our DFT code, once with HSE06 and twice with dielectric-dependent PBE0, 6 runs (96 atoms): 263 to 403 s each on 16 vCPUs (Intel Xeon).", "melt and quench of the insulator on the channel with PET-MAD, 10 runs (273 atoms): 866 to 1,313 s each on 16 vCPUs (AMD EPYC, Intel Xeon).", "r²SCAN relaxation of the stack in our DFT code, 10 runs (363 atoms): 395 to 1,153 s each on 16 vCPUs (Intel Xeon)."]}